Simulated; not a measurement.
{"formula": "NH4NaMnP2O7·3H2O", "space_group": "Cc", "property": "surface energy and band edges", "of": {"face": "(0 1 0)", "termination": "H, with 2 H at 0.25 Å beneath it as cut"}, "method": {"name": "r²SCAN+U (U = 1.7 eV on Mn) on a slab, with HSE06 for the band edges that are marked so", "program": "dft", "known_error": "Magnets with a gap are untested, and on ten faces of other crystals ionisation energies were on average 0.8 eV too low in r²SCAN and 0.4 eV off in HSE06, and up to 1.7 and 1.1 too low. No slab in those tests had a U."}, "notes": ["The slab was started in the crystal's magnetic order, and no other was tried at the face.", "The band edges are the crystal's own, and leave out the face's states in the gap.", "The moments are sizes, for each element's outermost atoms, however deep those lie. Each is within a sphere whose radius is about 0.4 of its atom's shortest bond, so a change in that bond at the face changes the value by that alone.", "The cut breaks 7.3 Na–O (2.30 to 2.36 Å) bonds per nm², besides 11.0 H···O (1.81 to 1.83 Å) hydrogen bonds, for the two new faces together.", "With a U, the d or f electrons at a face may have several states, and no other was sought.", "The slab is bare and stoichiometric. A learned potential (PET-OMat) chose its cut and starting positions, from which r²SCAN+U relaxed it, with its middle held. A reconstruction may have been missed.", "The remaining notes are on the crystal's structure and ground state.", "In our tests on oxides of divalent Mn or Ni, the gap in r²SCAN with a U was mostly too narrow, by up to 1.8 eV.", "r²SCAN+U can choose the wrong magnetic order, or give one to a crystal that really has none."], "caution": "Some of these results are doubtful; see the notes after them.", "values": {"surface_energy_J_per_m2": 0.32, "ionisation_energy_eV": 5.19, "electron_affinity_eV": 1.0, "ionisation_energy_hse06_eV": 5.89, "electron_affinity_hse06_eV": 0.63, "gap_at_face_eV": 4.01, "empty_surface_states_below_conduction_bottom_eV": 0.18, "tensile_surface_stress_averaged_over_directions_N_per_m": 0.7, "outer_atoms_move_out_from_slab_middle_A": {"H": 0.3}, "moment_within_spheres_of_topmost_atoms_μB": {"Mn": 4.27}, "their_moment_within_spheres_in_the_crystal_μB": {"Mn": 4.28}}, "structure": {"cell": {"a": 10.067, "b": 16.268, "c": 5.575, "beta": 103.93}, "sites": [["Na", "4a", 0.0053, 0.0606, 0.0015], ["Mn", "4a", 0.0378, 0.2569, 0.7725], ["P", "4a", 0.3312, 0.3727, 0.9028], ["P", "4a", 0.3508, 0.2123, 0.6939], ["O", "4a", 0.1506, 0.1811, 0.0989], ["O", "4a", 0.1553, 0.0375, 0.7353], ["O", "4a", 0.1764, 0.3605, 0.8579], ["O", "4a", 0.1958, 0.2023, 0.5991], ["O", "4a", 0.3646, 0.4559, 0.8134], ["O", "4a", 0.3819, 0.3096, 0.7132], ["O", "4a", 0.405, 0.038, 0.2492], ["O", "4a", 0.403, 0.177, 0.9538], ["O", "4a", 0.4085, 0.3488, 0.1619], ["O", "4a", 0.4285, 0.1806, 0.5111], ["N", "4a", 0.1418, 0.4356, 0.3189], ["H", "4a", 0.0552, 0.4724, 0.2898], ["H", "4a", 0.1476, 0.4018, 0.4763], ["H", "4a", 0.1355, 0.3971, 0.1696], ["H", "4a", 0.1581, 0.0915, 0.6617], ["H", "4a", 0.1591, 0.1949, 0.2738], ["H", "4a", 0.2441, 0.1757, 0.08], ["H", "4a", 0.2279, 0.4728, 0.3381], ["H", "4a", 0.2429, 0.0119, 0.7349], ["H", "4a", 0.3958, 0.0691, 0.0966], ["H", "4a", 0.4133, 0.0831, 0.3698]], "relaxed_in": "r²SCAN+U (U = 1.7 eV on Mn)", "starting_structure": "a measured one from the Crystallography Open Database", "slab": {"atoms": 150, "thickness_A": 24.4, "surface_cell": {"a": 5.57, "b": 10.07, "gamma": 76.1}}}, "ground_state": {"method": "r²SCAN+U", "program": "dft", "energy_above_hull_meV_per_atom": 0, "magnetic_order": "antiferromagnetic"}, "notes_on_the_results": {"notes": ["Relaxing moves H atoms by up to 2.6 Å, so the values are of a face that has rearranged, and may no longer end as it was cut.", "The lowest of the face's empty states lies only 1.17 eV under the vacuum level, and so may reach well outside the face."]}, "run_times": {"this_property": ["The learned potential PET-OMat, first guess at the structure, which DFT may not use (50 atoms): 18 s on 4 vCPUs (Intel Xeon).", "The learned potential PET-OMat, screening and relaxations of candidate slabs, 10 runs: from 7 s (at most 96 atoms) to 39 min (at most 200 atoms, 13 faces) on 16 vCPUs, summing to 87 min.", "r²SCAN+U relaxation in a fixed cell, 2 runs (6 k-points, spin-polarised, cell with vacuum, 10 steps): 89 s (100 atoms) and 2.9 min (150 atoms) on 16 vCPUs (AMD EPYC).", "r²SCAN+U single point, 20 runs (spin-polarised): from 16 s (50 atoms, 24 k-points) to 14 min (150 atoms, 36 k-points, cell with vacuum) on 16 vCPUs, summing to 75 min.", "r²SCAN+U single point, 3 runs (250 atoms, spin-polarised, cell with vacuum): from 17 min to 25 min (both of those: 36 k-points) on 32 vCPUs, summing to 62 min.", "r²SCAN+U single point with band energies, 3 runs (spin-polarised): from 17 s (50 atoms, 16 k-points, bands at 1 k-point) to 3.5 min (150 atoms, 8 k-points, bands at 22 k-points, cell with vacuum) on 16 vCPUs (AMD EPYC), summing to 4.2 min.", "HSE06 single point, 2 runs (spin-polarised): 57 s (50 atoms, 16 k-points) and 3.5 min (100 atoms, 6 k-points, cell with vacuum) on 16 vCPUs (AMD EPYC).", "Together these used 80 vCPU-hours.", "These runs were for 7 cuts of its faces together."]}}